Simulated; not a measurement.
{"formula": "Cu2OSe", "space_group": "Cmcm", "property": "orbital make-up of the electronic states", "method": {"name": "r²SCAN, with Löwdin's projections of the states", "program": "our DFT code", "known_error": "In our tests on 61 crystals, our DFT code and VASP agreed within 0.05 eV on a centre and 1 point on a share nine times in ten, but another choice of orbitals often changes a share by 10 to 60% of itself, and typically moves a centre by 0.1 eV, or by 0.3 for an early metal's d and 0.7 for a metal's p."}, "notes": ["Our DFT code projects the states on free atoms' orbitals, made orthogonal by Löwdin's method, and our own script averages over energy, so counts and shares are approximate.", "A shell's centre is the mean energy of the middle 80% of its filled states, over all its element's atoms, and its marks are the means around their 10% and 90% points. Its count includes its share of the bonds, so a formally empty shell has one too.", "What a shell has below the lowest energy that is counted, as in the 2s bands of N, O and F, is left out, so its count can be short.", "Energies are from the Fermi level, and states are counted down to −12 eV. A shell may have gaps between its marks, so its centre is a mean and needn't be a level. Weight in a distant band can pull a mark far out, and the centre too.", "Densities of states are of both spins, and are converged to about 5%, except beside narrow peaks and in dips. Those at the Fermi level are averaged over about 0.1 eV, so beside a steep edge they take in its tail.", "The rest of the states lies in shells that aren't named, such as most elements' outer s, or in no orbital, as between the atoms. Most metals' empty p shells aren't projected on, so their neighbours' counts and shares take in part of that weight.", "These states are calculated without spin–orbit coupling, which would split Se 4p.", "The remaining notes are on the crystal's structure and ground state.", "r²SCAN binds monovalent Cu in oxides too weakly against divalent Cu and the metal, by about 0.1 eV for each Cu atom in our test against measurement. So it makes Cu₂O unstable against CuO and Cu, though the real one is stable."], "values": {"filled_shells": {"Cu 3d": {"electrons_per_atom": 9.5, "centre_eV": -2.59, "lower_mark_eV": -4.7, "upper_mark_eV": -1.4}, "O 2p": {"electrons_per_atom": 5.1, "centre_eV": -4.85, "lower_mark_eV": -6.6, "upper_mark_eV": -1.3}, "Se 4p": {"electrons_per_atom": 4.6, "centre_eV": -3.62, "lower_mark_eV": -6.3, "upper_mark_eV": -0.7}}, "states_at_the_fermi_level_per_eV_per_atom": 0.43, "mean_states_per_eV_per_atom_in_ranges_from_the_fermi_level": {"−1.5 to 0 eV": 0.67, "−0.3 to 0 eV": 0.39, "0 to 0.3 eV": 0.55, "0 to 1.5 eV": 0.33}, "shares_at_the_fermi_level_percent": {"Cu 3d": 44, "Se 4p": 33, "O 2p": 16, "the rest": 6}, "states_at_the_fermi_level_per_eV_per_atom_of_its_element": {"Cu 3d": 0.38, "O 2p": 0.28, "Se 4p": 0.58}}, "structure": {"cell": {"a": 3.188, "b": 11.495, "c": 6.052}, "sites": [["Cu", "4a", 0, 0, 0], ["Cu", "4c", 0, 0.2982, 0.25], ["O", "4c", 0, 0.9032, 0.25], ["Se", "4c", 0, 0.6452, 0.25]], "relaxed_in": "r²SCAN", "starting_structure": "a calculated one from the Open Quantum Materials Database"}, "ground_state": {"method": "r²SCAN", "program": "our DFT code", "energy_above_hull_meV_per_atom": 88, "magnetic_order": "none"}, "notes_on_the_results": {"notes": ["Within 1.5 eV of the Fermi level the density of states, per eV and atom and averaged over about 0.1 eV, is highest (1.10) at −1.30 eV. Within 1.5 eV of the Fermi level it is lowest (0.066) at the upper end of that range.", "The remaining notes are on the crystal's structure and ground state.", "The crystal's relaxation began in space group Pnma with 16 atoms in the primitive cell, and ended within 0.03 Å of the higher symmetry of space group Cmcm."]}, "run_times": {"this_property": ["Our DFT code, r²SCAN single point with density of states (8 atoms, 864 k-points, 4,851-point k-mesh for the density of states): 27 s on 16 vCPUs (AMD EPYC)."]}}